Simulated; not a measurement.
{"fragment": "Al(C2H5)Cl", "formula": "AlC2H5Cl", "face": "D0₂₃-ZrAl₃(110)", "about": "Part of a network of reactions for the thermal atomic layer deposition of ZrAl3 on itself. The slab was cut from the crystal at rev-vdW-DF2's lattice (a = 4.007, c = 17.296 Å), and is 8.6 Å thick, with its lowest 57% of atoms held and Al outermost. In rev-vdW-DF2 it had the lowest surface energy of 26 endings of 5 low-index faces that aren't polar, each in its smallest cell, at chemical potentials midway between those of the film's equilibria with its two neighbouring solids. In rev-vdW-DF2's tests of this slab with Cl, CO and an adatom, a finer k-mesh than the energies' moved an energy of adsorption by up to 0.03 eV (1.9%), a wider cell (where the site was the same) by 0.01 eV (0.7%), and more held layers by 0.05 eV (3.6%), where the percentages are of those energies' mean size. The film is taken to be this form of the crystal, though it may grow in another, or be amorphous.", "method": "Plane-wave PAW DFT. rev-vdW-DF2 made the structures and vibrations, from starts that learned potentials proposed, and r²SCAN+rVV10, optB88-vdW and RPBE are single points on those structures. optB88-vdW is close kin to rev-vdW-DF2, so their agreement shows little, and RPBE has no dispersion, so it binds large fragments too weakly. A star marks what is adsorbed. Each fragment is alone in its cell on a clean face, where a film that grows is crowded and rough. Energies are electronic, with no zero-point energy unless they say so. The slab is Al66Zr18, with its lowest 48 atoms held, in a cell of 1.47 nm² by 27.5 Å, with a dipole correction. Its k-mesh is 2×2 shifted for structures and 3×3 shifted for energies, which are extrapolated from a Gaussian smearing of 0.2 eV. Each energy had a search for lower electronic states. rev-vdW-DF2's also tested for a magnet, and the other methods have spin only where it found one. Free molecules and solids were relaxed in rev-vdW-DF2 too, in cells and meshes of their own, and each method has one cutoff for them and the slab. Atoms count as bonded within 1.22 times the sum of their covalent radii plus 0.1 Å, and hollows of different stacking aren't told apart. Wavenumbers are with the slab held still, so by the reduced mass the stretch of a bond to one of its atoms is too low, by up to about half where that atom is much the lighter.", "search": "The learned potential PET-MAD relaxed 112 starts, which were made by docking it at random sites. It then tried 64 changes to the lowest. Another learned potential relaxed 144 more starts. DFT relaxed 5 of the proposed structures.", "known_errors": ["Against 9 binding energies of H, O and small molecules on Ru, Rh and Ir, derived from measurements, the mean absolute error was 0.33 eV (29% of the mean size) in rev-vdW-DF2, 0.49 (43%) in r²SCAN+rVV10, 0.33 (29%) in optB88-vdW and 0.29 (25%) in RPBE. In rev-vdW-DF2, all of them were too strong. RPBE's error is mostly that of NH₃ and two alkanes, which it binds too weakly or not at all. In rev-vdW-DF2, 7 differences between them of over 0.2 eV (0.61 on average) were 25% off, and 100% had the right sign. So rev-vdW-DF2 missed our pass mark (0.2 eV and 25%, with differences under 50% off and 85% right in sign). Trends between faces are barely tested. No measured case had a halogen, a precursor or a large ligand, or was on Mo or a compound.", "In all 26 whole reactions that were checked against tabulated enthalpies (of metal halides, carbonyls and RuO₄), all four methods put the way from the gaseous precursor to the film too far uphill, by a mean 1.6 to 1.9 eV a molecule (47% to 57% of the mean size). Their spread doesn't show this error, and how it's shared among the steps is unknown.", "A random 75 early fragments were searched again, about three times as hard and from another seed. In rev-vdW-DF2 that found a state over 0.1 eV lower (3% of a mean formation energy) in 6 of them, by at most 0.8 eV. The larger ones among them had had about 50 to 65 starts on PET-MAD, where later ones have 112."], "first_starts_that_became_something_else_on_PET-MAD": {"Al(C2H5)* + Cl*": 11}, "formation_energy_eV": {"reaction": "Al(solid) + 2 CH4(g) + HCl(g) → Al(C2H5)Cl* + 2 H2(g)", "rev-vdW-DF2": -0.92, "r²SCAN+rVV10": -0.85, "optB88-vdW": -1.08, "RPBE": -0.13, "range": "0.95 eV, 128% of their mean size (0.23 eV without RPBE)", "signs": "agree"}, "in_rev-vdW-DF2": {"bonded": "Al to 4 Al and 1 Zr; Cl to 1 Al", "bonds_to_the_slab_Å": {"Al1–Zr(s)": [2.8], "Al1–Al(s)": [2.86, 2.94, 3.06, 3.15], "Cl9–Al(s)": [2.38]}, "own_bonds_Å": {"Al1–C2": 1.98, "C2–H3": 1.11, "C2–H4": 1.1, "C2–C5": 1.54, "C5–H6": 1.1, "C5–H7": 1.1, "C5–H8": 1.1, "Al1–Cl9": 2.4}, "bader_charge_e": -0.57, "bader_charges_e": {"Al1": 1.02, "C2": -0.66, "H3": -0.02, "H4": -0.0, "C5": 0.03, "H6": -0.01, "H7": -0.03, "H8": -0.01, "Cl9": -0.88}, "work_function_eV": {"clean": 4.21, "with_it": 4.28}, "d_band_centre_of_the_bonded_atoms_when_clean_eV": 1.24, "largest_move_of_a_slab_atom_Å": 0.09, "poses_and_their_eV_above_it_on_the_structures_mesh": [["Al to 4 Al and 1 Zr; Cl to 1 Al", 0.0], ["Al to 4 Al and 1 Zr; Cl to 1 Al", 0.02]], "structure_Å": "Al1 0.00 0.00 1.31; C2 -0.09 1.17 2.91; H3 0.34 2.16 2.65; H4 0.58 0.74 3.68; C5 -1.51 1.33 3.46; H6 -1.95 0.36 3.75; H7 -2.19 1.79 2.72; H8 -1.53 1.98 4.36; Cl9 -0.07 -2.16 2.36; Zr(s) -0.06 -0.15 -1.48; Al(s) 2.47 -0.62 0.01; Al(s) 0.45 -2.63 0.08; Al(s) -2.67 0.38 -0.30; Al(s) -0.66 2.48 -0.35"}, "run_times": ["a search for a fragment's poses with the learned potential PET-MAD (93 atoms): 873 s on 16 vCPUs (Intel Xeon).", "relaxations with a learned potential, and not DFT (93 atoms): 21 s on one shared H100.", "rev-vdW-DF2 relaxation of a slab, 6 runs (84 to 93 atoms): 34 to 304 s each on 16 vCPUs (AMD EPYC, Intel Xeon).", "rev-vdW-DF2 single point on a slab, with a search for lower electronic states, 3 runs (84 to 93 atoms): 20 to 847 s each on 16 vCPUs (AMD EPYC, Intel Xeon).", "r²SCAN+rVV10 single point on a slab, with a search for lower electronic states, 2 runs (84 to 93 atoms): 112 to 157 s each on 16 vCPUs (AMD EPYC).", "optB88-vdW single point on a slab, with a search for lower electronic states, 2 runs (84 to 93 atoms): 71 to 88 s each on 16 vCPUs (AMD EPYC).", "RPBE single point on a slab, with a search for lower electronic states, 2 runs (84 to 93 atoms): 30 to 42 s each on 16 vCPUs (AMD EPYC, Intel Xeon).", "rev-vdW-DF2 force constants of an adsorbate by finite differences in the DFT code, 2 runs (93 atoms): 513 to 624 s each on 16 vCPUs (AMD EPYC, Intel Xeon)."]}